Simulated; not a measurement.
{"formula": "La2O2(SO4)", "space_group": "C2/c", "property": "Bader charges", "method": {"name": "r²SCAN, with Bader's analysis of the density", "program": "our DFT code", "known_error": "In our tests on over 100 crystals, our DFT code's and VASP's mean charges of an element differed by 0.01 e in the median, and by about 0.3 e at most, in perchlorates, where our DFT code's match a calculation with all the electrons."}, "notes": ["Sites are numbered by element in the order of the structure's list, and are given only where an element's atoms differ by 0.05 e or more.", "A Bader charge is not an oxidation state: in a salt it's usually smaller, and in an alloy it also counts how the atoms share the space.", "Our own script averages the atoms' charges, and gives any maximum of the density on a bond between two like atoms of a non-metal or metalloid to those atoms.", "The remaining notes are on the crystal's structure and ground state.", "The gap in r²SCAN is typically 20 to 30% too narrow, by our tests."], "structure": {"cell": {"a": 14.41, "b": 4.289, "c": 8.387, "beta": 107.04}, "sites": [["La", "8f", 0.1673, 0.0058, 0.0836], ["S", "4e", 0, 0.442, 0.25], ["O", "8f", 0.001, 0.2387, 0.3942], ["O", "8f", 0.0888, 0.3658, 0.793], ["O", "8f", 0.2474, 0.4869, 0.6236]], "relaxed_in": "r²SCAN", "starting_structure": "a calculated one from the Materials Project"}, "values": {"mean_charges_e": {"La": 2.2, "S": 4.08, "O": -1.41}, "charges_of_unlike_sites_e": {"O1": -1.44, "O2": -1.45, "O3": -1.35}, "mean_basin_volumes_Å3": {"La": 18.5, "S": 3.4, "O": 13.9}}, "ground_state": {"method": "r²SCAN", "program": "our DFT code", "energy_above_hull_meV_per_atom": 0, "magnetic_order": "none"}, "run_times": {"this_property": ["Our DFT code, r²SCAN single point with Bader charges (18 atoms, 200 k-points): 14 s on 16 vCPUs (AMD EPYC)."]}}